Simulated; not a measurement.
{"formula": "Cs2YbBr4", "space_group": "I4/mmm", "property": "spin–orbit splittings at the band edges", "method": {"name": "r²SCAN with spin–orbit coupling", "program": "dft", "known_error": "In our tests on 11 semiconductors with no atom heavier than tellurium, r²SCAN's split-off energies were typically 5% under the measured ones (in Carrier and Wei, arXiv:cond-mat/0403409), while its gaps are usually too narrow, and its spin splittings have had only one test against measurement (Sakano et al., arXiv:1205.3005)."}, "notes": ["The bands, and so the gap, were made self-consistent with spin–orbit coupling, with no atom moved.", "The crystal has an inversion, which with time reversal keeps every level twofold, so no band's spins are split.", "The remaining notes are on the crystal's structure and ground state.", "r²SCAN binds trivalent Yb too weakly, by about 0.6 eV for each Yb atom beyond its usual error, and divalent YbCl₂ by 0.4, in our tests against measurement.", "r²SCAN puts ytterbium's filled 4f states too high, so the real gap may be much wider than r²SCAN's.", "The ground state's two gaps alone don't show whether spin–orbit coupling has inverted the bands.", "With spin–orbit coupling a gap in r²SCAN+rVV10 is usually too narrow, unless the bands are inverted, so it needn't be nearer the real one than the gap without."], "structure": {"cell": {"a": 5.609, "c": 17.882}, "sites": [["Cs", "4e", 0, 0, 0.3588], ["Yb", "2a", 0, 0, 0], ["Br", "4c", 0, 0.5, 0], ["Br", "4e", 0, 0, 0.1605]], "relaxed_in": "r²SCAN+rVV10", "starting_structure": "a calculated one from the Open Quantum Materials Database"}, "values": {"r²SCAN_gap_without_the_coupling_eV": 0.84, "r²SCAN_gap_with_the_coupling_eV": 0.31, "valence_top_at": "Γ", "conduction_bottom_at": "Γ", "valence_spin_splitting_meV": 0, "valence_spin_splitting_coefficient_α_eV_Å": 0, "conduction_spin_splitting_meV": 0, "conduction_spin_splitting_coefficient_α_eV_Å": 0}, "ground_state": {"method": "r²SCAN+rVV10", "program": "dft", "energy_above_hull_meV_per_atom": 8, "magnetic_order": "none"}, "notes_on_the_results": {"notes": ["Without the coupling, neither edge is a threefold level that lies clear of the other bands, so no split-off energy is given."]}, "run_times": {"this_property": ["r²SCAN single point, 2 runs (7 atoms): 8 s (32 k-points) and 12 s (147 k-points) on 4 vCPUs (Intel Xeon).", "r²SCAN single point with band energies, 2 runs (7 atoms, 100 k-points): 11 s (bands at 3 k-points) and 27 s (bands at 58 k-points) on 4 vCPUs (Intel Xeon).", "r²SCAN+SOC single point with band energies (7 atoms, 75 k-points, with a search for the band edges over many further k-points): 13 s on 16 vCPUs (Intel Xeon).", "Together these used 7.3 vCPU-minutes."]}}